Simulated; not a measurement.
{"formula": "K", "space_group": "Im-3m", "property": "sound speeds, the Debye temperature, and rough estimates of the thermal conductivity", "method": {"name": "Christoffel's equation for sound, starting from the crystal as relaxed in rVV10", "program": "VASP 6.6.1", "run_in": "rVV10", "by_quantity": ["Debye temperature, longitudinal speed of sound, transverse speed of sound: rVV10, from the elastic constants"], "in_general": "The elastic constants, from strained cells in the ground state's own method, give the speeds and the Debye temperature. Cahill's model gives the conductivity of a glass, and Slack's formula a rough one for the crystal, with no scattering calculated and the anharmonicity guessed from Poisson's ratio. In our test on 51 measured crystals, with r²SCAN's elastic constants, Slack's was typically off by a factor of 2.6, either way. The ground state's own program gives the stresses. Our own scripts fit the elastic constants to them, and apply the published formulas."}, "structure": {"cell": {"a": 5.135}, "sites": [["K", "2a", 0, 0, 0]], "relaxed_in": "rVV10", "starting_structure": "a measured one from the Crystallography Open Database"}, "values": {"longitudinal_sound_speed_of_a_polycrystal_in_km/s": 2.51, "shear_sound_speed_of_a_polycrystal_in_km/s": 1.2, "Debye_mean_of_the_sound_speeds_in_km/s": 1.26, "highest_sound_speed_in_any_direction_in_km/s": 2.93, "lowest_sound_speed_in_any_direction_in_km/s": 0.63, "acoustic_impedance_of_a_polycrystal_in_MRayl": 2.4, "Debye_temperature_from_the_elastic_constants_in_K": 92, "least_lattice_thermal_conductivity_at_300_K_by_Cahill's_model_in_W/(m_K)": 0.16, "lattice_thermal_conductivity_at_300_K_by_Slack's_formula_in_W/(m_K)": null}, "notes_on_the_results": {"notes": ["Sound, from the elastic constants by VASP's rVV10: in a polycrystal 2.51 km/s lengthwise and 1.20 in shear, from a bulk modulus of 4.2 GPa, a shear modulus of 1.4 GPa and a density of 0.96 g/cm³. Its acoustic impedance is 2.4 MRayl.", "The three waves' speeds in km/s are 2.22, 1.77 and 1.77 along a. Over all directions they range from 0.63 to 2.93.", "Debye temperature: 92 K, from a mean speed of 1.26 km/s, which is over the single crystal's directions and weights the slowest waves most.", "Cahill's model gives 0.16 W/(m K) at 300 K for the conductivity that its lattice would have as a glass, which is roughly the least that it could have.", "In rVV10 it is a metal, whose electrons carry and scatter heat, so Slack's estimate is left out."]}, "run_times": {"this_calculation": ["The learned potential PET-OMat, finite-difference Hessian to precondition DFT's relaxation, 2 runs (1 atom): 1 s each on 4 vCPUs (AMD EPYC).", "VASP, rVV10 relaxation in a fixed cell for the elastic constants, 2 runs (1 atom, 18×18×18 k-mesh, 1 step): 3.1 to 3.7 min each on 4 vCPUs (AMD EPYC).", "Together these used 27 vCPU-minutes."]}}